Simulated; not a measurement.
{"formula": "Sc6Ag2Al", "space_group": "Immm", "property": "relaxed structure and formation energy", "method": {"name": "r²SCAN", "program": "dft", "known_error": "On alloys and other crystals with few anions or none in our tests, it missed measured formation enthalpies by 0.05 eV per atom and volumes by 1.5% on average. Its competing phases and elements may have used any of our builds. Put on one zero, their energies agreed within 0.13 meV per atom in nine of ten, but about one magnetic run in fifty ended in another state."}, "notes": ["A learned potential took the relaxation's first steps, and DFT finished it. No distortion of lower symmetry was looked for, except any that an order of spins or orbitals brings, so the crystal may be unstable against one.", "The hull is built from a list of measured and predicted phases of these elements, in the same method. Most of those were relaxed by a learned potential and then loosely by DFT, which in a few left the potential's cell as it was.", "In our tests the cohesive energies of 22 transition metals missed by 0.4 eV per atom on average, and a compound carries its elements' errors in proportion.", "The states at the Fermi level are averaged over about 0.1 eV.", "A label such as Sc1 counts that element's sites, in the structure's order.", "The formation energy is relative to hcp Sc (ferromagnetic in r²SCAN, unlike the real metal; the moments lower that metal by about 40 meV per Sc atom), fcc Ag and fcc Al.", "Our list of phases has no other structure of this formula, so none was compared."], "caution": "Some of these results are doubtful; see the notes after them.", "values": {"formation_energy_eV_per_atom": -0.182, "energy_above_hull_meV_per_atom": 73, "cohesive_energy_eV_per_atom": 3.9, "band_gap_eV": 0.0, "states_at_fermi_level_per_eV_per_atom": 0.81, "unenhanced_sommerfeld_coefficient_mJ_per_K2_per_mol_of_atoms": 1.9, "density_g_per_cm3": 4.28, "volume_Å3_per_atom": 22.1, "magnetic_order": "ferromagnetic", "kind_of_order_is_decided_in_this_method": false, "net_moment_μB_per_formula_unit": 0.63, "dimensions_of_bonding": 3, "is_polar": false, "nearest_neighbours_Å": {"Ag–Ag": 2.64, "Sc–Ag": 2.69, "Sc–Al": 2.94}, "neighbours": {"Sc1": "3 Ag (1 at 2.77 and 2 at 3.03 Å), 1 Al at 3.04 Å and 9 Sc at 3.20 to 3.52 Å", "Sc2": "3 Ag (1 at 2.98 and 2 at 3.00 Å), 2 Al at 3.02 and 3.60 Å and 9 Sc at 3.23 to 3.46 Å", "Sc3": "2 Ag at 2.69 and 2.90 Å, 2 Al at 2.94 and 2.97 Å and 9 Sc at 3.20 to 3.59 Å", "Ag1": "8 Sc (2 at 2.69, 2 at 2.98 and 4 at 3.03 Å), 1 Ag at 2.70 Å and 1 Al at 3.14 Å", "Ag2": "1 Ag at 2.64 Å and 8 Sc (2 at 2.77, 2 at 2.90 and 4 at 3.00 Å)", "Al1": "8 Sc (4 at 2.94 and 4 at 3.02 Å) and 2 Ag at 3.14 Å", "Al2": "12 Sc (4 at 2.97, 4 at 3.04 and 4 at 3.60 Å) [distorted icosahedron]"}, "lowest_mixture_of_other_formulas": [{"formula": "Sc2Ag", "space_group": "Fd-3m", "share_of_atoms": 0.667, "formation_energy_eV_per_atom": -0.195, "structure_is_from": "Alexandria"}, {"formula": "Sc2Al", "space_group": "P6_3/mmc", "share_of_atoms": 0.333, "formation_energy_eV_per_atom": -0.376, "structure_is_from": "the Materials Project"}], "energy_above_that_mixture_meV_per_atom": 73}, "structure": {"cell": {"a": 8.988, "b": 9.391, "c": 9.424}, "sites": [["Sc", "8l", 0, 0.1751, 0.2288], ["Sc", "8m", 0.3202, 0, 0.2711], ["Sc", "8n", 0.3006, 0.2479, 0], ["Ag", "4e", 0.1501, 0, 0], ["Ag", "4g", 0, 0.3593, 0], ["Al", "2b", 0, 0.5, 0.5], ["Al", "2c", 0.5, 0.5, 0]], "relaxed_in": "r²SCAN", "before_relaxation": {"source": "a calculated one from the Alexandria database", "space_group": "Immm", "cell": {"a": 9.006, "b": 9.37, "c": 9.453}, "sites": [["Sc", "8l", 0, 0.1745, 0.2321], ["Sc", "8m", 0.3205, 0, 0.2692], ["Sc", "8n", 0.3017, 0.2504, 0], ["Ag", "4e", 0.1507, 0, 0], ["Ag", "4g", 0, 0.3578, 0], ["Al", "2b", 0, 0.5, 0.5], ["Al", "2c", 0.5, 0.5, 0]]}}, "notes_on_the_results": {"notes": ["The magnetic order is undecided, since the lowest states are too close to rank with confidence. DFT often gives a metal weak moments that the real one lacks, so this one's may not be real."]}, "run_times": {"relaxation_and_ground_state": ["The learned potential PET-MAD, first guess at the structure, which DFT may not use (18 atoms): 15 s on 4 vCPUs (AMD EPYC).", "r²SCAN single point, 2 runs (18 atoms): 25 s (96 k-points, light settings) and 37 s (3×3×3 k-mesh, spin-polarised) on 4 vCPUs (Intel Xeon).", "r²SCAN single point, 9 runs (18 atoms): from 9 s (6×6×6 k-mesh) to 45 s (6×6×6 k-mesh, spin-polarised) on 16 vCPUs, summing to 4.2 min.", "r²SCAN relaxation (18 atoms, 96 k-points, spin-polarised, 5 steps): 34 s on 16 vCPUs (AMD EPYC).", "r²SCAN single point with band energies (18 atoms, 6×6×6 k-mesh, bands at 107 k-points, spin-polarised): 35 s on 16 vCPUs (AMD EPYC).", "Together these used 90 vCPU-minutes."]}}